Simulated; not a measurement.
{"formula": "BaCu2Se2", "space_group": "Pnma", "property": "orbital make-up of the electronic states", "method": {"name": "r²SCAN, with Löwdin's projections of the states", "program": "our DFT code", "known_error": "In our tests on 61 crystals, our DFT code and VASP agreed within 0.05 eV on a centre and 1 point on a share nine times in ten, but another choice of orbitals often changes a share by 10 to 60% of itself, and typically moves a centre by 0.1 eV, or by 0.3 for an early metal's d and 0.7 for a metal's p."}, "notes": ["Our DFT code projects the states on free atoms' orbitals, made orthogonal by Löwdin's method, and our own script averages over energy, so counts and shares are approximate.", "A shell's centre is the mean energy of the middle 80% of its filled states, over all its element's atoms, and its marks are the means around their 10% and 90% points. Its count includes its share of the bonds, so a formally empty shell has one too.", "Energies are from the valence-band top, and states are counted down to −12 eV, or −17 for Ba 5p and Se 4p. A shell may have gaps between its marks, so its centre is a mean and needn't be a level. Weight in a distant band can pull a mark far out, and the centre too.", "The shares of the highest filled and the lowest empty state are means over any states that are degenerate with them. Those within 0.3 eV can differ, since a flatter band nearby can outweigh that state.", "The rest of the states lies in shells that aren't named, such as most elements' outer s, or in no orbital, as between the atoms. At the lowest empty state it is so large that the named shells are a poor description. Most metals' empty p shells aren't projected on, so their neighbours' counts and shares take in part of that weight.", "The empty d shell of Ba is projected on for the shares, and not for the counts.", "The d shell of Ba is wide enough to take in part of the neighbours' states, so its weight in the filled states can be too high.", "These states are calculated without spin–orbit coupling, which would split Ba 5p and Se 4p.", "The remaining notes are on the crystal's structure and ground state.", "r²SCAN puts Cu's and Ag's filled d levels too high, so such a compound's gap is typically 0.6 to 1.1 eV too narrow, and can close."], "values": {"filled_shells": {"Ba 5p": {"electrons_per_atom": 6.0, "centre_eV": -13.54, "lower_mark_eV": -14.5, "upper_mark_eV": -12.7}, "Cu 3d": {"electrons_per_atom": 9.8, "centre_eV": -2.3, "lower_mark_eV": -3.9, "upper_mark_eV": -1.2}, "Se 4p": {"electrons_per_atom": 5.2, "centre_eV": -3.67, "lower_mark_eV": -5.6, "upper_mark_eV": -1.0}}, "shares_within_0.3_eV_of_the_valence_band_top_percent": {"Se 4p": 51, "Cu 3d": 43, "Ba 5d": 3, "the rest": 3}, "shares_within_0.3_eV_of_the_conduction_band_bottom_percent": {"Ba 5d": 50, "Se 4p": 9, "Cu 3d": 4, "the rest": 37}, "shares_of_the_highest_filled_state_percent": {"Se 4p": 56, "Cu 3d": 42, "Ba 5d": 1, "the rest": 1}, "shares_of_the_lowest_empty_state_percent": {"Se 4p": 8, "Ba 5d": 7, "Cu 3d": 3, "the rest": 82}}, "structure": {"cell": {"a": 9.576, "b": 4.198, "c": 10.783}, "sites": [["Ba", "4c", 0.2414, 0.25, 0.1772], ["Cu", "4c", 0.0555, 0.25, 0.8885], ["Cu", "4c", 0.0783, 0.25, 0.4572], ["Se", "4c", 0.341, 0.25, 0.4608], ["Se", "4c", 0.4788, 0.25, 0.8309]], "relaxed_in": "r²SCAN", "starting_structure": "a measured one from the Crystallography Open Database"}, "ground_state": {"method": "r²SCAN", "program": "our DFT code", "energy_above_hull_meV_per_atom": 1, "magnetic_order": "none"}, "notes_on_the_results": {"notes": ["The highest energy at which Ba 5p holds most of the states is −12.38 eV, and the next band begins 6.00 eV above that.", "The remaining notes are on the crystal's structure and ground state.", "An estimate puts this formula's other structure higher. It rests on a stored DFT result in our DFT code's r²SCAN+D3, shifted by a fit to the scale of our DFT code's r²SCAN. Only the shift depends on a structure that a learned potential relaxed."]}, "run_times": {"this_property": ["Our DFT code, r²SCAN single point with density of states, 2 runs (20 atoms, 63 k-points, 468-point k-mesh for the density of states): 48 to 65 s each on 16 vCPUs (AMD EPYC).", "Of these, the runs added for the analysis of the shells (methods run: r²SCAN) used 13 vCPU-minutes.", "Of these, the runs added for the analysis of the band edges (methods run: r²SCAN) used 17 vCPU-minutes.", "A calculation may also rest on runs that weren't added for it."]}}